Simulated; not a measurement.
{"formula": "LiNpVO6", "space_group": "P-1", "property": "magnetic ground state among collinear orders", "method": {"name": "r²SCAN", "program": "dft", "known_error": "On compounds of Ce, Yb and the actinides in our tests, it told rightly whether a magnet has a net moment or is an antiferromagnet in 29 of 41, and gave moments to 30 of 43 that have no magnetic order."}, "notes": ["The moments are spins alone, and a site's is that within a sphere whose radius is about 0.4 of its atom's shortest bond.", "A label such as Np1 counts that element's sites, in the structure's order.", "The values with spin–orbit coupling rest on a further run, with no atom moved and the spins started along c. All the others leave it out. A small change in an actinide's spin doesn't show that the coupling matters little.", "A partly filled 5f shell has several states in r²SCAN, and a calculation can end in one that is up to 0.1 eV per atom above the lowest, with another gap and another ranking of the magnetic orders.", "The moments on neptunium are the spins alone, without the orbital moment, which opposes the spin and is usually as large or larger. The real moments on neptunium, and their order, may be quite different, or they may vanish.", "r²SCAN puts the filled 5f levels of neptunium too high and the empty ones too low, so the real gap may be much wider than r²SCAN's, as it was by 1.5 to 2 eV in our tests of three dioxides.", "With spin–orbit coupling a gap in r²SCAN is usually too narrow, so it needn't be nearer the real one than the gap without."], "caution": "Some of these results are doubtful; see the notes after them.", "values": {"magnetic_order": "ferromagnetic", "kind_of_order_is_decided_in_this_method": false, "net_moment_μB_per_formula_unit": 1.0, "magnetisation_T": 0.09, "site_moments_μB": {"Np1": 0.8, "Np2": 0.8, "O2": -0.04, "O3": -0.04}, "with_spin_orbit": {"sizes_of_spin_moments_μB": {"Np": 0.74}, "net_spin_moment_μB_per_formula_unit": 0.93}, "without_it_on_the_same_k_points": {"sizes_of_spin_moments_μB": {"Np": 0.8}, "net_spin_moment_μB_per_formula_unit": 1.0}, "list_of_orders": [{"order": "spins opposed in all of the Np1–Np1 pairs at 5.07 Å, all at 5.36 Å and none of the Np1–Np2 pairs at 5.70 Å", "energy_meV_per_magnetic_atom": -0.1}, {"order": "spins opposed in none of the Np1–Np1 pairs at 5.07 Å, all at 5.36 Å and all of the Np1–Np2 pairs at 5.70 Å", "energy_meV_per_magnetic_atom": 0.0}, {"order": "spins opposed in all of the Np1–Np1 pairs at 5.07 Å, all at 5.36 Å and half of the Np1–Np2 pairs at 5.70 Å", "energy_meV_per_magnetic_atom": 0.0}, {"order": "parallel spins", "energy_meV_per_magnetic_atom": 0}]}, "structure": {"cell": {"a": 5.072, "b": 5.356, "c": 9.974, "alpha": 88.88, "beta": 83.09, "gamma": 75.42}, "sites": [["Li", "2i", 0.045, 0.5607, 0.2257], ["Np", "1a", 0, 0, 0], ["Np", "1h", 0.5, 0.5, 0.5], ["V", "2i", 0.4097, 0.9849, 0.2568], ["O", "2i", 0.1747, 0.1788, 0.1635], ["O", "2i", 0.1856, 0.5073, 0.6023], ["O", "2i", 0.2341, 0.7018, 0.0307], ["O", "2i", 0.2895, 0.735, 0.33], ["O", "2i", 0.2763, 0.1343, 0.8374], ["O", "2i", 0.4595, 0.1667, 0.3818]], "relaxed_in": "r²SCAN", "starting_structure": "a guess, made by putting other elements into another crystal's structure, and relaxing or resizing it with learned potentials"}, "ground_state": {"method": "r²SCAN", "program": "dft", "energy_above_hull_meV_per_atom": 0}, "notes_on_the_results": {"notes": ["By their coarse meshes of k-points, the list's energies can be several meV off.", "The lowest orders that were compared lie within 1 meV per magnetic atom of each other, so in this method the crystal would order only below about 10 K, if at all, unless other pairs of spins couple more strongly.", "The magnetic order is undecided, since the lowest states are too close to rank with confidence. One of them has opposed spins and no net moment, and the values are for another.", "No state is clearly lower than this one, of those found from 13 collinear starts. The list's distances and energies, per Np, are from rougher runs with fewer k-points, on the structure relaxed from parallel spins. With the full k-points, and relaxed only where that promised a gain, the best other state lies 0.1 meV per Np lower. That is so slight that parallel spins are shown by convention. The gap depends on the order: in r²SCAN and on the same k-points, another state, with opposed spins and no net moment, has a gap that is 0.08 eV wider. The list leaves out further states, from 0.0 up."]}}